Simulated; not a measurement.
{"formula": "IrOF2", "space_group": "Pca2_1", "property": "Bader charges", "method": {"name": "r²SCAN+rVV10, with Bader's analysis of the density", "program": "our DFT code", "known_error": "In our tests on over 100 crystals, our DFT code's and VASP's mean charges of an element differed by 0.01 e in the median, and by about 0.3 e at most, in perchlorates, where our DFT code's match a calculation with all the electrons."}, "notes": ["Sites are numbered by element in the order of the structure's list, and are given only where an element's atoms differ by 0.05 e or more.", "A Bader charge is not an oxidation state: in a salt it's usually smaller, and in an alloy it also counts how the atoms share the space.", "Our own script averages the atoms' charges, and gives any maximum of the density on a bond between two like atoms of a non-metal or metalloid to those atoms.", "Electrons between the atoms, as in an electride, count as an atom's unless the density has a maximum there.", "The values leave out spin–orbit coupling.", "The remaining notes are on the crystal's structure and ground state.", "Without a U, r²SCAN+rVV10 can turn an insulating oxide or halide with moments into a metal.", "The magnetic orders were compared without spin–orbit coupling, which is strong on Ir, and can change which is lowest.", "r²SCAN+rVV10 can give a metal moments that are too large, or that the real one lacks, and can choose the wrong order."], "caution": "The crystal's structure or ground state is in some doubt; see the notes after the results.", "values": {"mean_charges_e": {"Ir": 1.96, "O": -0.87, "F": -0.55}, "charges_of_unlike_sites_e": {"F1": -0.51, "F2": -0.58}, "mean_basin_volumes_Å3": {"Ir": 11.8, "O": 8.8, "F": 12.2}}, "structure": {"cell": {"a": 4.922, "b": 7.425, "c": 4.924}, "sites": [["Ir", "4a", 0.0098, 0.1593, 0], ["O", "4a", 0.1529, 0.0684, 0.3488], ["F", "4a", 0.1429, 0.3832, 0.1148], ["F", "4a", 0.1581, 0.7425, 0.1581]], "relaxed_in": "r²SCAN+rVV10", "starting_structure": "a calculated one from the Open Quantum Materials Database"}, "ground_state": {"method": "r²SCAN+rVV10", "program": "our DFT code", "energy_above_hull_meV_per_atom": 43, "magnetic_order": "ferromagnetic", "kind_of_order_is_decided_in_this_method": false}, "notes_on_the_results": {"notes": ["The remaining notes are on the crystal's structure and ground state.", "The magnetic order is undecided, since the lowest states are too close to rank with confidence.", "Spin–orbit coupling takes the ground state's density of states at the Fermi level from 0.37 to 0.24 per eV per atom."]}, "run_times": {"this_property": ["Our DFT code, r²SCAN+rVV10 single point with Bader charges (16 atoms, 480 k-points, spin-polarised): 74 s on 16 vCPUs (AMD EPYC)."]}}